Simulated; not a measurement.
{"property": "migration barrier, by several methods", "host": "BN", "host_structure": "zinc-blende", "defect": "interstitial Ge", "charge": 2, "unpaired_electrons": 0, "definition": "The highest point of the lowest path that was found on which the guest can travel without end in at least one direction, counted from the defect's lowest form (a form is a relaxed local minimum), at a fixed charge and spin. As for diffusion in equilibrium, the path needn't pass through that form, though a guest that starts there has to get out of it first. The guest may take a host atom's site while that atom stays beside it (within 3.3 Å for the lowest form, unless the path has a lower one, and about 4.7 Å on the way, or 0.3 Å more in the larger cell). It leaves out the energy to form the defect, and any trapping at others. That path is r²SCAN's, for travel in all three dimensions. A rough first look in r²SCAN tried the charges +4, +2 and 0. This one was taken as the lowest of those over part of the gap. It needn't be the stable one at a given Fermi level.", "in_every_method": "The structures are r²SCAN's, in fixed supercells on the host's r²SCAN lattice, and the other methods' values are at those. A method shares the doubts of those that it builds on. There is no zero-point, thermal or spin–orbit term, and the two functionals have no added dispersion term. The values are for supercells with no spin polarisation, and a state with opposite moments on two parts of the defect can be lower. A charged cell has a uniform background, and no correction, which would nearly cancel in a barrier.", "check_against_measurements": "Only the two functionals were set against measurements of anything like this defect. The search can miss a lower form or path, which no later method would mend, and a measured barrier can include trapping or be along a harder direction.", "methods": [{"method": "r²SCAN", "program": "dft", "how": "Plane-wave PAW DFT, on the host's r²SCAN lattice, with the supercell fixed and all atoms free. Forms were relaxed from many starts and joined by climbing-image elastic bands, in r²SCAN at 420 eV, in 128 sites with one mean-value k-point. The search then went on from its low forms and hops in 432 sites with the Γ point. In all it took 133 relaxations and 137 bands in r²SCAN. r²SCAN's barrier is from single points on the deciding structures, at 520 eV with one mean-value k-point. Those runs were made earlier, and aren't among the times below.", "known_error": "It missed 10 loosely measured barriers of interstitials, most in nitrides, by 0.43 eV on average (at worst 1.15 too low).", "barrier_eV": 4.93}, {"method": "HSE06", "program": "dft", "how": "r²SCAN's value, plus the change from r²SCAN to HSE06 in self-consistent single points, in 128 sites at 520 eV with one mean-value k-point.", "known_error": "With its own structures it did about as well as r²SCAN on those.", "barrier_eV": 4.95}, {"method": "RPA+ on r²SCAN's orbitals", "program": "dft", "how": "r²SCAN's value, plus the change from r²SCAN to exact exchange with random-phase correlation and a local short-range correction, evaluated once on r²SCAN's orbitals. That is for the whole cell of 128 sites at 500 eV, without the cores' correlation, at the one k-point (½, ½, 0).", "known_error": "It wasn't checked on this sort of defect, and was no nearer than r²SCAN to other guests' measured barriers. Another k-point moved its change by up to 0.24 eV in a test with a small gap, and by 0.03 or less in four others.", "barrier_eV": 4.92, "each_run_with_its_scf": ["14.8 minutes on 32 vCPUs, with 22 GiB", "15.5 minutes on 32 vCPUs, with 22 GiB"]}, {"method": "RPA+ on HSE06's orbitals", "program": "dft", "how": "HSE06's value, plus the change from HSE06 to exact exchange with random-phase correlation and a local short-range correction, evaluated once on HSE06's orbitals. That is for the whole cell of 128 sites at 500 eV, without the cores' correlation, at the one k-point (½, ½, 0).", "known_error": "It wasn't checked on this sort of defect, and was no nearer than r²SCAN to other guests' measured barriers. Other k-points moved its change by up to 0.05 eV in five hops in Si and Ge.", "barrier_eV": 4.94, "each_run_with_its_scf": ["15.8 minutes on 32 vCPUs, with 28 GiB", "14.4 minutes on 32 vCPUs, with 28 GiB"]}, {"method": "CCSD(T) embedded in RPA+", "program": "dft", "how": "The value in RPA+ on HSE06's orbitals, plus the change when coupled cluster with singles, doubles and perturbative triples replaces it for 76 electrons on and around 1 Ge, 2 B and 8 N, in the same cell and at the same k-point. It keeps about 8 to 11 virtual natural orbitals for each occupied one, with an MP2 correction for more. The rest of the crystal stays in RPA+.", "known_error": "It wasn't checked on this sort of defect, and was no nearer than r²SCAN to other guests' measured barriers. A larger region or more virtual orbitals moved it by up to 0.03 eV in five simple closed-shell hops.", "barrier_eV": 4.94, "each_run_with_its_scf_and_rpa": ["67.3 minutes on 32 vCPUs, with 37 GiB", "59.4 minutes on 32 vCPUs, with 36 GiB"]}], "warnings_in_those_runs": {"correlation_precision": "With these settings, the correlated method runs partly below double precision."}, "structures": {"about": "r²SCAN's places in the smaller cell, in Å, of the atoms near the change, at the minimum and then at the saddle, where like atoms are paired by nearness. The saddle needn't lie beside the minimum, so the arrows needn't show a single hop, and an atom's periodic image may be nearer to the guest than the place that is shown. A star marks CCSD(T)'s region.", "unit_cell_ang": [[3.61, 0.0, 0.0], [0.0, 3.61, 0.0], [0.0, 0.0, 3.61]], "supercell_ang": [[0.0, 7.219, 7.219], [7.219, 0.0, 7.219], [7.219, 7.219, 0.0]], "atoms": ["Ge* 0.00 0.00 0.00 → 0.03 -1.37 0.23", "B* -1.79 1.81 -0.74 → -0.14 0.34 -0.17", "B* -1.84 1.85 0.69 → -1.82 1.83 -0.03", "N* -2.78 2.77 1.12 → -2.68 2.67 0.88", "N* -0.92 0.92 1.23 → -0.94 0.98 0.87", "N* -0.79 2.73 -1.15 → -0.88 2.70 -0.94", "N* -2.72 0.80 -1.14 → -2.70 0.90 -0.94", "N* 1.02 0.99 -1.04 → 0.92 0.93 -0.97", "N* 1.03 -1.02 0.99 → 1.36 -1.19 1.29", "N* -0.99 -1.02 -1.04 → -1.10 -1.00 -1.19", "N* -0.87 -2.73 0.88 → -0.96 -2.80 0.76", "N 0.94 -2.74 -0.92 → 0.89 -2.71 -0.89", "B 0.03 -1.88 1.83 → 0.36 -1.76 2.21", "B -1.81 -1.87 -0.03 → -1.99 -1.89 -0.13", "B 1.87 -1.87 -0.01 → 2.10 -1.88 0.13", "B -1.77 3.65 1.89 → -1.76 3.57 1.78", "B -3.65 1.77 1.89 → -3.57 1.75 1.78", "B -1.78 3.63 -1.92 → -1.77 3.59 -1.83", "B -3.63 1.78 -1.92 → -3.59 1.80 -1.83", "B 0.10 1.81 -1.98 → 0.02 1.81 -1.86", "B 0.04 -1.87 -1.86 → -0.05 -1.84 -1.99", "B -1.81 -0.09 -1.97 → -1.86 0.01 -1.92", "B 0.08 1.83 1.93 → 0.04 1.80 1.79", "B -1.82 -0.08 1.93 → -1.76 -0.02 1.76", "B 0.04 -3.65 -0.02 → 0.00 -3.73 -0.05", "N -2.69 2.69 -2.78 → -2.68 2.70 -2.74", "B -3.58 3.58 0.01 → -3.54 3.55 -0.01", "N -0.86 2.71 2.76 → -0.86 2.66 2.69", "N -0.85 0.85 -2.79 → -0.89 0.90 -2.76", "N -2.71 0.86 2.76 → -2.66 0.84 2.68", "B 1.88 1.82 -0.03 → 1.84 1.78 -0.01", "B 0.04 3.58 -0.04 → 0.03 3.59 -0.02", "B -3.58 -0.03 -0.03 → -3.60 -0.01 -0.04", "B 1.88 -0.04 -1.86 → 1.82 -0.04 -1.81", "B 1.88 -0.03 1.83 → 1.96 0.02 1.89", "N -0.87 -0.96 2.73 → -0.80 -0.94 2.70", "N 0.91 2.67 0.88 → 0.94 2.68 0.88", "N -0.88 4.46 0.88 → -0.87 4.48 0.88", "N -2.66 4.46 -0.92 → -2.67 4.48 -0.92", "N -4.46 0.88 0.88 → -4.48 0.87 0.88", "N -4.46 2.66 -0.92 → -4.49 2.69 -0.92", "N -2.66 -0.91 0.88 → -2.68 -0.94 0.85", "B -1.77 1.77 -3.68 → -1.78 1.80 -3.65", "B -1.78 1.78 3.65 → -1.76 1.75 3.58", "N 2.74 -0.94 -0.92 → 2.75 -0.94 -0.88", "N 2.73 0.87 0.88 → 2.75 0.88 0.89", "N 0.96 0.87 2.73 → 0.95 0.88 2.69", "N 0.94 -0.94 -2.73 → 0.92 -0.93 -2.74", "N 0.94 -2.75 2.70 → 1.00 -2.85 2.81", "N 2.75 -2.75 0.89 → 2.85 -2.83 0.92"]}, "run_times": ["r²SCAN single point, in the DFT code, 2 runs (129 atoms): 8 to 9 s each on 16 vCPUs (AMD EPYC).", "HSE06 single point, in the DFT code, 2 runs (129 atoms): 23 to 30 s each on 16 vCPUs (AMD EPYC).", "RPA+ single point on r²SCAN's orbitals, in the DFT code, 2 runs (129 atoms): 893 to 931 s each on 32 vCPUs (AMD EPYC).", "RPA+ single point on HSE06's orbitals, in the DFT code, 2 runs (129 atoms): 868 to 952 s each on 32 vCPUs (AMD EPYC).", "CCSD(T) within RPA+ single point on HSE06's orbitals, in the DFT code, 2 runs (129 atoms): 3,563 to 4,038 s each on 32 vCPUs (AMD EPYC)."]}